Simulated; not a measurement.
{"formula": "Os2Si3", "space_group": "Pbcn", "property": "relaxed structure and ground state", "method": {"name": "optB86b-vdW", "program": "VASP 6.6.1", "in_general": "The crystal is relaxed with density functional theory in VASP, a plane-wave PAW code, using optB86b-vdW, a nonlocal van der Waals functional, with spin. DFT starts from a learned potential's guess (PET-MAD or PET-OMat) where that lies near the starting structure, and from the starting structure too where the guess goes far. A few collinear magnetic orders are tried wherever a moment survives, and the relaxation keeps the starting symmetry unless such an order lowers it. All this is at 0 K, for perfectly ordered crystals, without zero-point energy, spin–orbit coupling or a Hubbard U. VASP gives the energies, forces and stresses, and our own optimiser moves the atoms and the cell, with the stress corrected for the finite cutoff."}, "values": {"volume_Å3_per_atom": 14.16, "density_g_per_cm3": 10.9, "formation_energy_eV_per_atom": -0.412, "band_gap_eV": 0.82, "least_direct_gap_eV": 0.82, "magnetic_order": "none"}, "structure": {"cell": {"a": 11.209, "b": 9.006, "c": 5.612}, "sites": [["Os", "4c", 0, 0.0378, 0.25], ["Os", "4c", 0, 0.576, 0.25], ["Os", "8d", 0.2451, 0.1867, 0.2373], ["Si", "8d", 0.0738, 0.2059, 0.9447], ["Si", "8d", 0.1301, 0.3926, 0.3958], ["Si", "8d", 0.1815, 0.0636, 0.5904]], "relaxed_in": "optB86b-vdW", "starting_structure": "a calculated one from the Materials Project", "before_relaxation": {"space_group": "Pbcn", "cell": {"a": 11.195, "b": 8.966, "c": 5.598}, "sites": [["Os", "4c", 0, 0.0371, 0.25], ["Os", "4c", 0, 0.577, 0.25], ["Os", "8d", 0.2448, 0.1872, 0.2374], ["Si", "8d", 0.0745, 0.2043, 0.9418], ["Si", "8d", 0.1312, 0.3951, 0.397], ["Si", "8d", 0.1809, 0.0633, 0.5894]]}}, "notes_on_the_results": {"notes": ["Relaxed Os₂Si₃: space group Pbcn, 40 atoms in the primitive cell, 14.16 Å³ per atom, 10.90 g/cm³", "Neighbours: Os1 has 8 Si at 2.40 to 2.80 Å and 4 Os (2 at 2.89 and 2 at 3.06 Å). Os2 has 6 Si (2 at 2.35, 2 at 2.40 and 2 at 2.48 Å) and 4 Os (2 at 3.03 and 2 at 3.12 Å). Os3 has 7 Si at 2.38 to 2.53 Å and 4 Os (3 at 3.03 and 1 at 3.06 Å). Si1 has 5 Os at 2.40 to 2.59 Å and 3 Si (1 at 2.66, 1 at 2.74 and 1 at 2.83 Å). Si2 has 4 Os (1 at 2.35, 1 at 2.43 and 2 at 2.48 Å) and 2 Si at 2.75 and 2.83 Å. Si3 has 5 Os at 2.38 to 2.80 Å and 4 Si (1 at 2.66, 1 at 2.75 and 2 at 2.83 Å).", "Formation energy: −0.412 eV per atom, from hcp Os (space group P6_3/mmc) and Si (space group Fd-3m).", "Magnetism: no moments survive from a start with parallel spins.", "Band gap (optB86b-vdW): 0.82 eV, direct, at Γ."]}, "run_times": {"this_calculation": ["The learned potential PET-MAD, first guess at the structure, which DFT may not use (40 atoms): 28 s on 4 vCPUs (AMD EPYC).", "VASP, optB86b-vdW single point, 3 runs (40 atoms): from 2.2 min (8 k-points, spin-polarised, light settings) to 6.6 min (64 k-points) on 32 vCPUs, summing to 13 min.", "The learned potential PET-OMat, finite-difference Hessian to precondition DFT's relaxation (40 atoms): 13 s on 4 vCPUs (Intel Xeon).", "VASP, optB86b-vdW relaxation (40 atoms, 16 k-points, 4 steps): 11 min on 32 vCPUs (AMD EPYC).", "VASP, optB86b-vdW single point with band energies (40 atoms, 54 k-points, bands at 84 k-points): 12 min on 32 vCPUs (AMD EPYC).", "Together these used 19 vCPU-hours."]}}